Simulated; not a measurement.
{"material": "amorphous Ga₀.₆Hf₀.₄O₁.₂₄N₀.₃₁ on GaN", "family": "amorphous insulators on GaN and silicon carbide", "design": {"channel": "GaN", "host": "Ga", "guest": "Hf", "share": 0.4, "nitrogen": 0.2}, "what": "band alignment of amorphous Ga₀.₆Hf₀.₄O₁.₂₄N₀.₃₁ on GaN(0001)", "method": "The line-up is the mean of 10 stacks in r²SCAN, and the insulator's edges are the median of 6 vibrating cells in dielectric-dependent PBE0. All were quenched with the learned potential PET-MAD. The channel's edges are HSE06's, with spin–orbit coupling. The code is our DFT code, but for the channel's lattice and spin–orbit shift and the permittivity, which are VASP's. The interfaces are abrupt, with no interlayer. A stack has a gap if r²SCAN gives it over 0.3 eV at its one k-point. The others are averaged in, and the barriers are unsound if they are the majority. The optical permittivity is from r²SCAN in VASP.", "check_against_measurements": {"summary": "Barriers for holes were compared with 18 photoemission values from three groups, mostly of simple oxides on GaN. A change of insulator within one group's values was 0.63 eV off, against 1.03 eV for predicting no change, but among the metal oxides alone it was hardly better than predicting no change. Barriers for electrons failed the same check (1.6 eV off, no better than no change), and oxynitrides, the interface's own dipole and the other properties are unchecked.", "properties": {"barrier for holes": {"bar": "missed, with an error in a change of 0.63 eV, where 0.5 was allowed and predicting no change gives 1.03", "least_change_taken_as_resolved": "0.65 eV"}}, "failed": {"barrier for electrons": "an error in a change of 1.63 eV, against a bar of 0.50 and 1.60 for predicting no change"}}, "known_limit": "Against 12 measured cases on GaN and SiC, ten of this method's conduction edges were within about 0.8 eV, as often high as low. MgO's was about 3 eV too low, and that of an oxide of Al and Ti 1.5 eV too high. So a change in the barrier for electrons between insulators was no better than predicting none.", "caveats": ["By our own rule, a cell is partly crystallised if its cations' strongest Bragg peak is over half a perfect crystal's. Glassy ones have 0.15 to 0.4 of it, and some lie between.", "The hybrid's gaps of these glasses can miss those of real films by about 2 eV either way. Silica's is 9.9 eV against a measured 8.9 (Afanas'ev and Stesmans, 2000), and MgO's barriers on GaN are 2.3 eV for holes and 0.1 for electrons, against a measured 1.2 and 2.8 (Supardan and colleagues, 2019)."], "against_photoemission": "This very pair wasn't compared. In the check's Ga₂O₃ on GaN, the insulator's conduction edge over the channel's valence edge is 0.38 eV below one group's measured value, and the barrier for holes is within 0.1 eV of one group's measured value. Nitrogen moves the valence edge, and this design may miss by another amount.", "percent_of_stacks_with_a_gap": 100.0, "channel_gap_ev": 3.154, "values": {"electron_barrier_ev": 0.932, "hole_barrier_ev": 0.546, "insulator_gap_ev": 4.632, "density_g_cm3": 6.877, "optical_permittivity": 4.051}, "standard_errors_of_sampling": {"electron_barrier_ev": 0.082, "hole_barrier_ev": 0.093, "insulator_gap_ev": 0.044, "density_g_cm3": 0.073, "optical_permittivity": 0.04}, "partly_crystallised_but_counted_with_the_rest": {"stacks": "0 of 10", "cells_of_the_glass": "0 of 6"}, "definitions": "The barrier for holes is the channel's valence edge less the insulator's, and that for electrons is the insulator's conduction edge less the channel's. By our own rule, the glass's valence edge passes over one filled level for every 20 anions, which in oxides usually puts it 0.2 to 0.7 eV under the highest, and with nitrogen can put it further. Its conduction edge passes over up to as many empty levels that are spread over fewer than ten atoms.", "run_times": ["r²SCAN and HSE06 on the channel's crystal in our DFT code (4 atoms): 11 s on 16 vCPUs (Intel Xeon).", "melt, quench and vibrations of the glass with PET-MAD, 6 runs (115 atoms): 1,397 to 2,280 s each on 4 vCPUs (AMD EPYC, Intel Xeon).", "r²SCAN relaxation of the glass in our DFT code, 6 runs (115 atoms): 350 to 626 s each on 16 vCPUs (Intel Xeon).", "levels of the glass in our DFT code, once with HSE06 and twice with dielectric-dependent PBE0, 6 runs (115 atoms): 727 to 950 s each on 16 vCPUs (Intel Xeon).", "melt and quench of the insulator on the channel with PET-MAD, 10 runs (296 atoms): 914 to 2,823 s each on 16 vCPUs (AMD EPYC, Intel Xeon).", "r²SCAN relaxation of the stack in our DFT code, 10 runs (386 atoms): 538 to 1,418 s each on 16 vCPUs (Intel Xeon)."]}